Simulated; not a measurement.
{"formula": "InNbO3", "space_group": "R-3", "property": "surface energy and band edges", "of": {"face": "(0 0 0 1)", "termination": "In, with 3 O at 1.43 Å beneath it as cut"}, "method": {"name": "r²SCAN on a slab, with HSE06 for the band edges that are marked so", "program": "dft", "known_error": "In our tests on ten faces, ionisation energies were on average 0.4 eV off in HSE06 and 0.8 in r²SCAN, and up to 1.1 and 1.7 too low (MgO), and seven faces' affinities 0.3 and 0.4 eV off on average, and up to 0.9 and 1.2; the surface energy is untested."}, "notes": ["Layers, chains or molecules can stay where the learned potential left them, with forces under the limit, so the outer atoms' moves are unsure.", "The cut breaks no bond between nearest neighbours.", "The slab is bare and stoichiometric. A learned potential (PET-OMat) chose its cut and starting positions, from which r²SCAN relaxed it, with its middle held. A reconstruction may have been missed.", "The remaining notes are on the crystal's structure and ground state.", "The gap of an oxide of Zn, Cd, In or tetravalent Sn in r²SCAN is often half the real one."], "caution": "Some of these results are doubtful; see the notes after them.", "values": {"surface_energy_J_per_m2": 0.041, "cleavage_energy_meV_per_A2": 5.2, "ionisation_energy_eV": 4.44, "electron_affinity_eV": 3.35, "ionisation_energy_hse06_eV": 4.52, "electron_affinity_hse06_eV": 2.98, "gap_at_face_eV": 1.09, "tensile_surface_stress_averaged_over_directions_N_per_m": 0.0, "outer_atoms_move_out_from_slab_middle_A": {"In": 0.0}}, "structure": {"cell": {"a": 5.294, "c": 21.86}, "sites": [["In", "6c", 0, 0, 0.1156], ["Nb", "6c", 0, 0, 0.3419], ["O", "18f", 0.003, 0.375, 0.95]], "relaxed_in": "r²SCAN", "starting_structure": "a calculated one from the Open Quantum Materials Database", "slab": {"atoms": 30, "thickness_A": 21.9, "surface_cell": {"a": 5.29, "b": 5.29, "gamma": 120.0}}}, "ground_state": {"method": "r²SCAN", "program": "dft", "energy_above_hull_meV_per_atom": 61, "magnetic_order": "none"}, "notes_on_the_results": {"notes": ["The face is weakly bound and r²SCAN lacks long-range dispersion forces, so its surface energy may be too low.", "The remaining notes are on the crystal's structure and ground state.", "The crystal's relaxation moved far from the starting structure."]}, "run_times": {"this_property": ["The learned potential PET-OMat, first guess at the structure, which DFT may not use (10 atoms): 10 s on 4 vCPUs (Intel Xeon).", "The learned potential PET-OMat, screening and relaxations of candidate slabs (at most 128 atoms, 14 faces): 6.8 min on 16 vCPUs (AMD EPYC).", "r²SCAN relaxation in a fixed cell (20 atoms, 16 k-points, cell with vacuum, 5 steps): 21 s on 4 vCPUs (Intel Xeon Platinum 8488C).", "r²SCAN single point, 2 runs: 8 s (10 atoms, 4×4×4 k-mesh) and 10 s (20 atoms, 16 k-points, cell with vacuum) on 4 vCPUs.", "r²SCAN relaxation in a fixed cell (30 atoms, 16 k-points, cell with vacuum, 2 steps): 10 s on 16 vCPUs (AMD EPYC).", "r²SCAN single point, 2 runs (cell with vacuum): 10 s (20 atoms, 9 k-points) and 18 s (30 atoms, 16 k-points) on 4 vCPUs (AMD EPYC).", "r²SCAN single point with band energies (30 atoms, 16 k-points, bands at 14 k-points, cell with vacuum): 12 s on 16 vCPUs (AMD EPYC).", "r²SCAN single point with band energies, 2 runs (10 atoms, bands at 1 k-point): 4 s (49 k-points) and 6 s (81 k-points) on 4 vCPUs (AMD EPYC).", "HSE06 single point with band energies (10 atoms, 81 k-points, bands at 1 k-point): 10 s on 16 vCPUs (AMD EPYC).", "HSE06 single point (20 atoms, 9 k-points, cell with vacuum): 20 s on 16 vCPUs (AMD EPYC).", "Together these used 2.1 vCPU-hours."]}}